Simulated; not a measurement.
{"formula": "CuTa2Se6", "space_group": "C2/m", "property": "optical response and colour of a metal", "method": {"name": "r²SCAN+rVV10", "program": "dft", "known_error": "In our tests on 21 metals, its reflectance near 633 nm missed the measured one by 4 percentage points in the median, but by 19 to 28 in copper, TiN and AuAl₂, and in an earlier test by 38 in VN."}, "notes": ["The spectrum is that of independent particles, without local fields or spin–orbit coupling. The free electrons' damping isn't calculated, but taken as 0.1 eV. The transitions between bands are smeared by 0.1 eV, and their lifetimes, which would smooth peaks and dips, are left out.", "A reflectance is a flat surface's at normal incidence, and the colour is that of its mirror reflection in daylight. They and ε are means over polarisations. The film is free-standing and has that mean ε, and the sunlight is AM1.5G. The sphere is far smaller than the wavelength, and a value for a range is a mean over photon energy.", "Local fields would change ε most for light polarised perpendicular to its layers.", "The lowest plasmon is taken as the first energy at which ε₁ rises through zero with an ε₂ under 2, or under 5 if that zero is sharp. The strongest peak of energy loss can lie far higher. Over 8 eV ε₁ often grazes zero, so the plasmon can be many eV wide, and another zero could have counted. Its energy hasn't been tested against measurement."], "values": {"unscreened_plasma_energy_of_free_electrons_eV": 2.17, "least_unscreened_plasma_energy_over_polarisations_eV": 1.06, "polarisation_of_plasmon_and_onset": "in the direction in which the crystal conducts best", "lowest_plasmon_eV": 20.23, "interband_onset_eV": null, "reflectance_percent": {"450 nm": 32, "550 nm": 36, "633 nm": 40, "650 nm": 39}, "permittivity_at_633_nm": {"ε1": 8.6, "ε2": 12}, "interband_ε2": {"0.5 eV": 27, "0.75 eV": 8.3, "1 eV": 13, "1.25 eV": 7.9, "1.5 eV": 6.0, "2 eV": 12, "3 eV": 7.5, "5 eV": 12}, "colour_CIELAB": {"L*": 67, "a*": 3, "b*": 6, "C*": 6}, "sunlight_absorbed_by_an_opaque_piece_percent": 63, "daylight_through_a_10_nm_film_percent": 42, "width_of_hyperbolic_range_eV": 0.38, "absorption_of_a_small_sphere_in_water_um2_per_um3": {"400 to 700 nm": 14, "700 to 1350 nm": 6.6}, "mean_interband_ε2_from_800_to_2500_nm": 10}, "structure": {"cell": {"a": 12.67, "b": 3.39, "c": 10.573, "beta": 118.23}, "sites": [["Cu", "2a", 0, 0, 0], ["Ta", "4i", 0.3179, 0, 0.7097], ["Se", "4i", 0.0073, 0, 0.2295], ["Se", "4i", 0.2154, 0, 0.1267], ["Se", "4i", 0.3431, 0, 0.4652]], "relaxed_in": "r²SCAN+rVV10", "starting_structure": "a calculated one from the Alexandria database"}, "ground_state": {"method": "r²SCAN+rVV10", "program": "dft", "energy_above_hull_meV_per_atom": 62, "magnetic_order": "none"}, "notes_on_the_results": {"notes": ["The free electrons' plasma energy is 2.17 eV (3.2 along b, 1.6 nearly perpendicular to the bc plane and 1.1 at 6° from c). The plasmon is given for light polarised in the direction in which the crystal conducts best. That polarisation's ε₁ first rises through zero at 1.21 eV, but with an ε₂ of 5.6 that is too damped to count as a plasmon. The lowest zero that is sharp, or has little loss, is the plasmon at 20.23 eV.", "Up to 8 eV, the mean ε₂ of the transitions between bands has local peaks of 31 at 0.4 eV, 12 at 2.0 eV and 12 at 5.1 eV. For light polarised in the direction in which the crystal conducts best, the ε₂ of the transitions between bands is already over 1 at 0.3 eV, the lowest energy that is looked at, so no onset is given. A clear window, in which it stays under 1 just above the plasmon, is looked for only where the plasmon lies under 5 eV.", "At 633 nm, by axis, ε is 4.3 + 11i along b, 9.1 + 16i perpendicular to the bc plane and 12 + 9.4i along c. Depending on the polarisation, the reflectance runs from 32 to 49%, a contrast of 17 points.", "Between 0.5 and 5 eV, a small sphere of it in water absorbs with its most prominent peak at 3.13 eV, where its cross-section for each volume is 21 μm² per μm³ and ε is 1.9 + 8.6i for the polarisation that absorbs most. By 5 eV that cross-section has risen further, to 31. The sphere's plasmon needs ε₁ near −3.5 and a small ε₂.", "From 0.58 eV to 0.96 eV the crystal is hyperbolic: ε₁ is negative for one polarisation and positive for another, and in both larger in size than ε₂. The loss matters least at 0.76 eV, where ε is −25 + 9.5i along b and 10 + 3.8i at 12° from a. Its lower end is set by the negative ε₁, and just beyond it ε is −51 + 51i along b. Its upper end is set by the negative ε₁, and just beyond it ε is −6.4 + 6.4i along b."]}, "run_times": {"this_property": ["r²SCAN+rVV10 single point with independent-particle optics (9 atoms, 320 k-points, 138 bands, k·p interpolation between the k-points): 48 s on 16 vCPUs (AMD EPYC)."]}}